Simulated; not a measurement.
{"formula": "Mn3FeIr4", "space_group": "Pmmm", "property": "Mössbauer parameters", "of": {"nucleus": "193Ir"}, "method": {"name": "r²SCAN", "program": "dft", "known_error": "These runs use the DFT code's usual PAW data, as the ground state did."}, "notes": ["The hyperfine field rests on the calculated magnetic order, leaves out its orbital and dipolar parts, which can be as large, and isn't given as a value. It has hardly been tested at this nucleus, and may be several times off.", "Spin–orbit coupling is left out, which can move the gradients at and beside Ir. In our tests it moved some heavy elements' by next to nothing, and Bi's in Bi₂Se₃ by over half.", "The gradients are those of the magnetic state, whose order, uneven filling of the orbitals or slight distortion can give a site a gradient or an asymmetry that the structure's symmetry forbids.", "The remaining notes are on the crystal's structure and ground state.", "r²SCAN puts the magnetic metals Cr, Fe and Co too low in energy beside many of their compounds, so one that has been made can seem unstable, most of all where that element is among its competing phases.", "r²SCAN can give a metal moments that are too large, or that the real one lacks, and can choose the wrong order.", "r²SCAN's large moments on Mn made several metals' volumes over 5% too large in our tests."], "values": {"sites": {"Ir1": {"isomer_shift_mm_per_s": 0.71, "quadrupole_splitting_mm_per_s": 1.98, "Vzz_1e21_V_per_m2": 12.8, "asymmetry": 0.17, "Vzz_axis": "along a", "contact_hyperfine_field_T": null}, "Ir2": {"isomer_shift_mm_per_s": 0.61, "quadrupole_splitting_mm_per_s": 2.12, "Vzz_1e21_V_per_m2": 13.3, "asymmetry": 0.46, "Vzz_axis": "along a", "contact_hyperfine_field_T": null}, "Ir3": {"isomer_shift_mm_per_s": 0.67, "quadrupole_splitting_mm_per_s": 2.15, "Vzz_1e21_V_per_m2": 13.8, "asymmetry": 0.27, "Vzz_axis": "along a", "contact_hyperfine_field_T": null}}, "mean_isomer_shift_mm_per_s": 0.66}, "structure": {"cell": {"a": 3.571, "b": 3.89, "c": 7.781}, "sites": [["Mn", "1a", 0, 0, 0], ["Mn", "2r", 0, 0.5, 0.2502], ["Fe", "1c", 0, 0, 0.5], ["Ir", "1f", 0.5, 0.5, 0], ["Ir", "1h", 0.5, 0.5, 0.5], ["Ir", "2s", 0.5, 0, 0.2525]], "relaxed_in": "r²SCAN", "starting_structure": "a calculated one from the Alexandria database"}, "ground_state": {"method": "r²SCAN", "program": "dft", "energy_above_hull_meV_per_atom": 30, "magnetic_order": "ferrimagnetic"}, "notes_on_the_results": {"notes": ["The parameters are for atoms at rest. Velocities are for the γ ray of 73 keV. The splitting has the sign of eQVzz, for the ground level's tabulated quadrupole moment Q of +751 mb (Stone, IAEA, INDC(NDS)-0833, 2021). A site's number counts its element's sites in the structure's order.", "At Ir1 the calculation gives a contact hyperfine field of +2.3 T, counted as positive along the crystal's net spin moment.", "At Ir2 the calculation gives a contact hyperfine field of +15.6 T, counted as positive along the crystal's net spin moment.", "At Ir3 the calculation gives a contact hyperfine field of +7.0 T, counted as positive along the crystal's net spin moment.", "By Löwdin's projections in the DFT code, Ir1's d orbitals hold 8.06 electrons, and dxy + dx²−y² − (dxz + dyz)/2 − dz² is −0.09, with z along the axis of Vzz; Ir2's d orbitals hold 8.07 electrons, and dxy + dx²−y² − (dxz + dyz)/2 − dz² is −0.11, with z along the axis of Vzz; Ir3's d orbitals hold 8.07 electrons, and dxy + dx²−y² − (dxz + dyz)/2 − dz² is −0.10, with z along the axis of Vzz. These counts move charge from anions to cations, so they compare only between sites with like neighbours, and to about 0.03 electron. A positive imbalance makes Vzz more positive, but uneven p orbitals, which aren't counted, often outweigh it.", "The isomer shift is against Ir metal, from the density at the nucleus by a straight line that is fitted to the measured shifts of 7 sites. So few sites make the known error itself unsure, and five of them are complex ions, which we calculated in salts of our own choice."]}, "run_times": {"this_property": ["r²SCAN single point with electric field gradients (8 atoms, 3,762 k-points, spin-polarised): 2.0 min on 16 vCPUs (Intel Xeon).", "r²SCAN single point with electric field gradients on a coarser k-mesh as a check (8 atoms, 1,716 k-points, spin-polarised): 39 s on 16 vCPUs (Intel Xeon).", "r²SCAN single point (8 atoms, 800 k-points, spin-polarised): 30 s on 16 vCPUs (AMD EPYC).", "Together these used 50 vCPU-minutes."]}}